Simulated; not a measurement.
{"formula": "K2ZnSiTe4", "space_group": "I-42m", "property": "spin–orbit splittings at the band edges", "method": {"name": "r²SCAN with spin–orbit coupling", "program": "dft", "known_error": "In our tests on 11 semiconductors with no atom heavier than tellurium, r²SCAN's split-off energies were typically 5% under the measured ones (in Carrier and Wei, arXiv:cond-mat/0403409), while its gaps are usually too narrow, and its spin splittings have had only one test against measurement (Sakano et al., arXiv:1205.3005)."}, "notes": ["The bands, and so the gap, were made self-consistent with spin–orbit coupling, with no atom moved.", "Coordinates of k are in the reciprocal axes of the conventional cell.", "The remaining notes are on the crystal's structure and ground state.", "Without spin–orbit coupling, a narrow gap in r²SCAN+rVV10 of a compound of Sb, Te, Hg or Tl can be too wide as well as too narrow.", "With spin–orbit coupling a gap in r²SCAN+rVV10 is usually too narrow, so it needn't be nearer the real one than the gap without."], "values": {"r²SCAN_gap_without_the_coupling_eV": 1.21, "r²SCAN_gap_with_the_coupling_eV": 1.05, "valence_top_at": "Γ", "conduction_bottom_at": "zone-boundary point k = (1, 0, 0)", "valence_spin_splitting_meV": 0, "valence_spin_splitting_coefficient_α_eV_Å": "under 0.05", "conduction_spin_splitting_meV": 0, "conduction_spin_splitting_coefficient_α_eV_Å": 0.11}, "structure": {"cell": {"a": 8.49, "c": 6.897}, "sites": [["K", "4c", 0, 0.5, 0], ["Zn", "2a", 0, 0, 0], ["Si", "2b", 0, 0, 0.5], ["Te", "8i", 0.1634, 0.1634, 0.2659]], "relaxed_in": "r²SCAN+rVV10", "starting_structure": "a calculated one, made by putting other elements into a structure from the Materials Project or the Crystallography Open Database and relaxing it with the learned potential PET-OMat"}, "ground_state": {"method": "r²SCAN+rVV10", "program": "dft", "energy_above_hull_meV_per_atom": 0, "magnetic_order": "none"}, "notes_on_the_results": {"notes": ["Without the coupling, neither edge is a threefold level that lies clear of the other bands, so no split-off energy is given.", "Spins at the valence edge: the band's two branches lie within 1 meV of each other. Near Γ they have no splitting that is linear in k, or one with a coefficient under 0.05 eV Å. The fit gives about 0.032, which is too small to be resolved here.", "Spins at the conduction edge: the band's two branches lie within 1 meV of each other. Near the zone-boundary point k = (1, 0, 0) they part by 2αk, with a linear coefficient α of 0.11 eV Å across [0 0 1] and next to nothing along it. The spins turn the opposite way to k as k goes round the point, in Dresselhaus's pattern. Their component along any one axis makes up at most 50% of their squared length, with each direction of k weighted by its splitting squared. Rashba's pattern makes up 0% of the spins' squared length, with the same weights."]}, "run_times": {"this_property": ["r²SCAN single point, 2 runs (8 atoms): 7 s (45 k-points) and 11 s (192 k-points) on 4 vCPUs (AMD EPYC).", "r²SCAN single point with band energies, 3 runs (8 atoms, 45 k-points): from 9 s (bands at 35 k-points) to 9 s (bands at 8 k-points) on 4 vCPUs (AMD EPYC), summing to 27 s.", "r²SCAN+SOC single point with band energies (8 atoms, 45 k-points, with a search for the band edges over many further k-points): 53 s on 16 vCPUs (Intel Xeon).", "Together these used 17 vCPU-minutes."]}}